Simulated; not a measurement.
{"formula": "Ba2CaOsO6", "space_group": "Fm-3m", "property": "relaxed structure and formation energy", "method": {"name": "r²SCAN", "program": "dft", "known_error": "On oxides and halides in our tests, it missed measured formation enthalpies by 0.07 eV per atom and volumes by 1% on average. Its competing phases and elements may have used any of our builds. Put on one zero, their energies agreed within 0.13 meV per atom in nine of ten, but about one magnetic run in fifty ended in another state."}, "notes": ["A learned potential took the relaxation's first steps, and DFT finished it. No distortion of lower symmetry was looked for, except any that an order of spins or orbitals brings, so the crystal may be unstable against one.", "The values with spin–orbit coupling rest on a further run, with no atom moved and the spins started along c. All the others leave it out.", "The hull is built from a list of measured and predicted phases of these elements, in the same method. Most of those were relaxed by a learned potential and then loosely by DFT, which in a few left the potential's cell as it was.", "In our tests the cohesive energies of 22 transition metals missed by 0.4 eV per atom on average, and a compound carries its elements' errors in proportion.", "The states at the Fermi level are averaged over about 0.1 eV.", "The formation energy is relative to bcc Ba, fcc Ca, hcp Os and O₂ molecules.", "Our list of phases has no other structure of this formula, so none was compared.", "Without a U, r²SCAN can turn an insulating oxide or halide with moments into a metal.", "The magnetic orders were compared without spin–orbit coupling, which is strong on Os, and can change which is lowest.", "r²SCAN can give a metal moments that are too large, or that the real one lacks, and can choose the wrong order."], "caution": "Some of these results are doubtful; see the notes after them.", "values": {"formation_energy_eV_per_atom": -2.533, "energy_above_hull_meV_per_atom": 0, "cohesive_energy_eV_per_atom": 5.67, "band_gap_eV": 0.0, "states_at_fermi_level_per_eV_per_atom": 0.52, "unenhanced_sommerfeld_coefficient_mJ_per_K2_per_mol_of_atoms": 1.22, "density_g_per_cm3": 6.82, "volume_Å3_per_atom": 14.63, "magnetic_order": "ferromagnetic", "kind_of_order_is_decided_in_this_method": false, "net_moment_μB_per_formula_unit": 2.0, "formation_energy_with_spin_orbit_eV_per_atom": -2.537, "band_gap_with_spin_orbit_eV": 0.0, "states_at_fermi_level_with_spin_orbit_per_eV_per_atom": 0.47, "dimensions_of_bonding": 3, "is_polar": false, "nearest_neighbours_Å": {"Os–O": 1.92, "Ca–O": 2.26, "Ba–O": 2.96}, "neighbours": {"Ba": "12 O at 2.96 Å [BaO₁₂ cuboctahedron]", "Ca": "6 O at 2.26 Å [CaO₆ octahedron]", "Os": "6 O at 1.92 Å [OsO₆ octahedron]", "O": "1 Os at 1.92 Å, 1 Ca at 2.26 Å and 4 Ba at 2.96 Å"}, "shortest_distances_of_other_pairs_Å": {"Ba–Ca": 3.62, "Ba–Os": 3.62}, "lowest_mixture_of_other_formulas": [{"formula": "Ba3CaOs2O9", "space_group": "P-3m1", "share_of_atoms": 0.375, "formation_energy_eV_per_atom": -2.401, "structure_is_from": "Alexandria"}, {"formula": "Ba11Os4O24", "space_group": "I4_1/a", "share_of_atoms": 0.325, "formation_energy_eV_per_atom": -2.364, "structure_is_from": "the Materials Project"}, {"formula": "CaO", "space_group": "Fm-3m", "share_of_atoms": 0.15, "formation_energy_eV_per_atom": -3.219, "structure_is_from": "the Materials Project"}, {"formula": "Ba2OsO6", "space_group": "P-3m1", "share_of_atoms": 0.15, "formation_energy_eV_per_atom": -2.123, "structure_is_from": "our own calculations"}], "energy_above_that_mixture_meV_per_atom": -63}, "measured": ["Measured at an unlisted temperature: a = 8.359 Å (Yamamura et al., Journal of Solid State Chemistry 179, 605, 2006; COD 1529019). The relaxed volume is 0.2% larger. In the measured cell, the relaxed fractional coordinates put every atom within 0.03 Å of its measured place.", "The measured Weiss temperature is −156.2 K, from a fit above 100 K, by magnetic susceptibility, on a polycrystal (Thompson et al., arXiv:1312.6553, 2013).", "The measured highest Raman-active phonon that isn't an LO mode is about 796 cm⁻¹, at 10 K, by Raman scattering, on a polycrystal (Okamoto et al., arXiv:2412.12708, 2024).", "Measured: volume 14.60 Å³/atom (diffraction)."], "structure": {"cell": {"a": 8.365}, "sites": [["Ba", "8c", 0.25, 0.25, 0.25], ["Ca", "4a", 0, 0, 0], ["Os", "4b", 0.5, 0.5, 0.5], ["O", "24e", 0.2705, 0, 0]], "relaxed_in": "r²SCAN", "before_relaxation": {"source": "a measured one from the Crystallography Open Database", "space_group": "Fm-3m", "cell": {"a": 8.359}, "sites": [["Ba", "8c", 0.25, 0.25, 0.25], ["Ca", "4a", 0, 0, 0], ["Os", "4b", 0.5, 0.5, 0.5], ["O", "24e", 0.267, 0, 0]]}}, "notes_on_the_results": {"notes": ["Through its 12 O, Ba shares faces with 6 Ba, 4 Ca and 4 Os, and corners with 12 Ba. Through its 6 O, Ca shares faces with 8 Ba, and corners with 6 Os. Through its 6 O, Os shares faces with 8 Ba, and corners with 6 Ca.", "The relaxed crystal is itself among the listed phases, one from the Materials Project, and the Materials Project or the COD lists a sample in its space group.", "The magnetic order is undecided, since the lowest states are too close to rank with confidence.", "The Os ions lie on a symmetry axis and, by a rough count from the net moment, may have their d level partly filled. Uniform strains that split it led to no clearly lower state, but no run started from a Jahn–Teller distortion that alternates from ion to ion. So r²SCAN could have missed a gap that needs such a distortion, or an order of the orbitals or charges."]}, "run_times": {"relaxation_and_ground_state": ["r²SCAN single point, 13 runs: from 5 s (10 atoms, 5×5×5 k-mesh, light settings) to 16 s (10 atoms, 1,024 k-points, spin-polarised) on 4 vCPUs (AMD EPYC), summing to 2.1 min.", "r²SCAN single point, 3 runs (spin-polarised): from 15 s (40 atoms, 64 k-points, light settings) to 37 s (40 atoms, 256 k-points) on 16 vCPUs (AMD EPYC), summing to 70 s.", "r²SCAN relaxation, 2 runs (spin-polarised): 10 s (10 atoms, 7×7×7 k-mesh, 5 steps) and 18 s (20 atoms, 196 k-points, 4 steps) on 16 vCPUs (AMD EPYC).", "r²SCAN single point with band energies (10 atoms, 1,024 k-points, bands at 68 k-points, spin-polarised): 10 s on 16 vCPUs (AMD EPYC).", "r²SCAN single point with band energies, 2 runs (10 atoms, 1,024 k-points, spin-polarised): 13 s (bands at 11 k-points) and 14 s (bands at 12 k-points) on 4 vCPUs (AMD EPYC).", "r²SCAN single point with density of states (10 atoms, 5×5×5 k-mesh, 10×10×10 k-mesh for the density of states, spin-polarised): 16 s on 4 vCPUs (AMD EPYC).", "r²SCAN+SOC single point with density of states (10 atoms, 5×5×5 k-mesh, 10×10×10 k-mesh for the density of states): 41 s on 16 vCPUs (AMD EPYC).", "Together these used 51 vCPU-minutes."]}}